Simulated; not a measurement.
{"title": "Diffusion of Fe through Ta₂AlC, by Al vacancies", "series": ["Fe in conducting carbides, on a metal's site", "Guests in Ta₂AlC, on the Al site"], "method": "Plane-wave PAW DFT in our DFT code, in a neutral periodic cell of the ideal crystal, of fixed size, at 0 K, with no zero-point energy or spin–orbit coupling. The learned potential PET-OMat-S 1.0 proposed starting structures, and gives none of the values. r²SCAN relaxed them with quicker settings: a 2×2×2 k-mesh, a smearing of 0.2 eV, coarser grids, larger cores for a host's late metals, and plane waves that fade out around 390 eV. r²SCAN's energies are single points at those structures, on a 6×6×5 mesh (interpolated from a coarser one) with that cutoff at 510 eV and a search for lower electronic and magnetic states, and are extrapolated from a smearing of 0.1 eV to none. PBEsol, RPBE and optB86b-vdW gave single points on the coarse mesh, with spin only where r²SCAN has moments and with those structures stretched to each one's own lattice, and take r²SCAN's correction for the mesh. Tantalum has 13 valence electrons.", "search": "The potential found 11 forms and tried 44 paths between them. r²SCAN then made 12 relaxations, screened the saddles that could matter by single points, and made 3 climbing-image elastic bands, from bent starts. No saddle's vibrations were calculated. The search allows one vacancy, within 6.1 Å of the guest, and at most one host atom on a wrong site, so it leaves out clusters of vacancies. This is diffusion through the perfect lattice, while in a real film grain boundaries are often much faster.", "definitions": "The migration barrier is the highest saddle of the lowest path found on which the guest can travel without end, over the defect's lowest form. The pair has to travel as a whole, so the vacancy must also get round the guest, or leave it and come back. A binding energy is positive where the two attract. The activation energies are the highest saddle over the lone guest on its site, with and without the cost of making the vacancy, and hold at low temperature while few guests are paired. But where a vacancy costs less than the binding energy, most guests on these sites are paired in equilibrium, so the one with equilibrium vacancies counts from the pair, and equals the migration barrier. Clusters aren't allowed for. A guest that prefers another sort of site has to pay that difference too. A removed host atom joins its own pure element (body-centred cubic Ta; face-centred cubic Al; diamond), so energies for different sites aren't for one equilibrium. A relaxation volume is by how much the defect would swell the crystal at a fixed shape (which the bulk modulus also assumes), and directions are on the conventional cell's three axes.", "known_errors": "Against measurements, the main method's activation energies with equilibrium vacancies, taken at a pure element's chemical potential or midway between the two and not at these records' narrower limits, were 51% off on average (2.25 eV, and at worst 101% too high, for Mo in MoSi₂) for 10 cases in TiC, ZrC, NbC, NiAl, MoSi₂, TiSi₂, CoSi₂ and TiN, and 9 were too high. That misses our mark for the values. The other functionals erred alike. The cell's size and the search's limits explain a part. The rest, which wasn't tested, is probably that real samples are off stoichiometry, and diffuse by clusters of defects or along boundaries. So diffusion in a real film may be many decades faster. The barrier wasn't checked apart from the other terms. In tests, a final mesh 1.6 times as dense moved 9 barriers by 0.01 eV on average (0.4% of their size, and 0.03 eV at most), and 21 vacancies' formation energies by 0.03 eV on average (1.4% of their size, and 0.13 eV at most). Cells of twice the size moved 14 barriers by 0.09 eV on average (3.0% of their size, and 0.39 eV at most), and 12 vacancies' formation energies by 0.07 eV on average (2.3% of their size, and 0.29 eV at most). VASP in our DFT code's place moved 7 barriers by 0.01 eV on average (0.3% of their size, and 0.02 eV at most), and 4 vacancies' formation energies by 0.01 eV on average (0.3% of their size, and 0.02 eV at most). The search can miss a lower path or form. Of 53 routes that a test searched again, twice as hard and with other potentials, 4 ended with a saddle or a resting form over 0.1 eV lower, and 2 with one that much higher, by up to 23% of the barrier. Binding energies are less sure in proportion. The denser mesh moved 7 of them by 0.03 eV on average (9% of their size, and 0.06 eV at most), and the larger cells moved 10 by 0.04 eV (10%, and 0.14 eV at most).", "host": {"name": "Ta₂AlC", "structure": "layered MAX phase", "space_group": "P6_3/mmc (194)", "r²SCAN lattice constants, Å": [3.076, 3.076, 13.93], "r²SCAN bulk modulus, GPa": 205, "supercell": "128 sites, at least 12.3 Å from their images", "formation energy, eV per atom": {"r²SCAN": -0.62, "PBEsol": -0.58, "RPBE": -0.56, "optB86b-vdW": -0.57}}, "values": {"migration barrier, eV": {"r²SCAN": 0.81, "PBEsol": 0.82, "RPBE": 0.79, "optB86b-vdW": 0.79}, "vacancy's formation energy, eV": {"against pure Al": {"r²SCAN": 2.94, "PBEsol": 3.01, "RPBE": 2.71, "optB86b-vdW": 2.92}}, "activation energy with equilibrium vacancies, eV": {"against pure Al": {"r²SCAN": 3.89, "PBEsol": 3.92, "RPBE": 3.6, "optB86b-vdW": 3.81}}, "binding energy of the lowest pair, eV": {"r²SCAN": -0.13, "PBEsol": -0.1, "RPBE": -0.11, "optB86b-vdW": -0.11}, "activation energy at a fixed concentration of vacancies, eV": {"r²SCAN": 0.95, "PBEsol": 0.91, "RPBE": 0.89, "optB86b-vdW": 0.9}, "r²SCAN binding energy of a pair 5.33 Å apart, eV": -0.13, "the path's highest hop that moves the guest": {"in which": "the guest moves 3.19 Å", "its top over the lowest pair, eV": {"r²SCAN": 0.81, "PBEsol": 0.82, "RPBE": 0.79, "optB86b-vdW": 0.79}}, "directions": "That barrier is for travel within the (0 0 1) plane or any equivalent. No way in all three dimensions was established. A vacancy that goes further than 6.1 Å from the guest wasn't tried, and might open more directions at that barrier.", "agreement": "r²SCAN, PBEsol, RPBE and optB86b-vdW put the migration barrier from 0.79 to 0.82 eV, a spread of 4% of r²SCAN's value."}, "rates": {"about": "Each is log₁₀ of a rate in s⁻¹, as ν exp(−E/kT) with that functional's energy. ν is 2.5 THz, the frequency in a sine-shaped well of the limiting hop's r²SCAN height, length and mass. That leaves out the entropy and the number of equivalent hops, which can add two or more decades, and an error of 0.1 eV is 0.75 decades at 400 °C.", "one pair's passages over the highest saddle": {"100 °C": {"r²SCAN": 1.4, "PBEsol": 1.4, "RPBE": 1.8, "optB86b-vdW": 1.8}, "400 °C": {"r²SCAN": 6.3, "PBEsol": 6.3, "RPBE": 6.5, "optB86b-vdW": 6.5}, "800 °C": {"r²SCAN": 8.6, "PBEsol": 8.6, "RPBE": 8.7, "optB86b-vdW": 8.7}}}, "the lowest form, in r²SCAN": {"form": "The guest is on a site of Al, 0.04 Å from its centre. Empty site: Al (5.3 Å from the guest).", "guest's nearest atoms' distances, Å": {"Ta": [2.82, 2.82, 2.86, 2.86, 2.87, 2.87], "Al": [3.0, 3.0, 3.03, 3.04, 3.06, 3.07]}, "guest's moment, μB": 2.92, "relaxation volume, Å³": -1.0, "atoms around the guest (x y z from it, Å)": "Ta -1.50 0.85 -2.23; Ta -1.50 0.85 2.23; Ta 1.56 0.85 -2.24; Ta 1.56 0.85 2.24; Ta 0.04 -1.79 2.24; Ta 0.04 -1.79 -2.24; Al 1.54 2.57 0.00; Al -1.45 -2.63 0.00; Al -1.57 2.60 0.00; Al -3.04 0.05 0.00; Al 3.06 -0.01 0.00; Al 1.53 -2.66 0.00"}, "the highest saddle, in r²SCAN": {"on a hop in which": "the guest moves 3.19 Å", "guest's nearest atoms' distances, Å": {"Al": [2.5, 2.81], "Ta": [2.6, 2.6, 3.02, 3.02, 3.03, 3.03]}, "guest's Bader charge, e": -0.44, "guest's Bader volume, Å³": 18.5, "guest's moment, μB": 3.04, "relaxation volume, Å³": 0.1, "atoms around the guest (x y z from it, Å)": "Al -2.16 1.26 0.00; Ta 1.08 -0.62 -2.28; Ta 1.08 -0.62 2.28; Al 2.44 -1.39 0.00; Ta -1.98 -0.59 -2.20; Ta -1.98 -0.59 2.21; Ta -0.48 2.02 -2.20; Ta -0.47 2.02 2.20"}, "path": {"about": "Energies here are r²SCAN's with the quicker settings, over form A, which is the lowest with the final ones. These hops can be repeated without end, and each round advances the guest by 2.66 Å along [2 1 0] on average.", "forms": {"A": {"energy, eV": 0.0, "form": "The guest is on a site of Al, 0.04 Å from its centre. Empty site: Al (5.3 Å from the guest)."}, "B": {"energy, eV": 0.09, "form": "The guest is on a site of Al, 0.16 Å from its centre. Empty site: Al (3.1 Å from the guest)."}}, "hops": [{"from": "A", "to": "B", "in which": "an atom of Al moves 2.92 Å", "top, eV": 0.71}, {"from": "B", "to": "B", "in which": "the guest moves 3.19 Å", "top, eV": 0.81}, {"from": "B", "to": "B", "in which": "an atom of Al moves 2.77 Å", "top, eV": 0.34}, {"from": "B", "to": "A", "in which": "an atom of Al moves 2.92 Å", "top, eV": 0.71}]}, "run_times": ["r²SCAN relaxation of the perfect supercell, in our DFT code (128 atoms): 80 s on 16 vCPUs (AMD EPYC).", "r²SCAN single points at the full cutoff, on the fine mesh with a search for lower electronic states, and on the coarse mesh, in our DFT code, 2 runs (127 to 128 atoms): 576 to 598 s each on 32 vCPUs (AMD EPYC, Intel Xeon).", "single points in PBEsol, RPBE, optB86b-vdW, in our DFT code, 2 runs (127 to 128 atoms): 122 to 253 s each on 8 vCPUs (AMD EPYC).", "relaxations of a reference crystal or molecule in each functional, in our DFT code, 10 runs (1 to 8 atoms): 5 to 56 s each on 8 vCPUs (AMD EPYC, Intel Xeon).", "a search for forms and paths with the learned potential PET-OMat-S 1.0, which only proposes structures (127 atoms): 549 s on 8 vCPUs (AMD EPYC).", "a stretch of the search for the lowest path, which is many r²SCAN relaxations and elastic bands, in our DFT code (127 atoms): 190 s on one H100.", "r²SCAN single points at the full cutoff, on the fine mesh with a search for lower electronic states, and on the coarse mesh, in our DFT code, 5 runs (127 to 128 atoms): 36 to 45 s each on one H100.", "single points in PBEsol, RPBE, optB86b-vdW, in our DFT code, 2 runs (127 to 128 atoms): 29 to 89 s each on one H100.", "a search for single sites' forms with the learned potential PET-OMat-S 1.0, which only proposes structures, 2 runs (127 to 128 atoms): 99 to 206 s each on 4 vCPUs (AMD EPYC).", "r²SCAN relaxations of one site, in our DFT code, 2 runs (127 to 128 atoms): 257 to 436 s each on 8 vCPUs (AMD EPYC, Intel Xeon 6975P-C)."]}